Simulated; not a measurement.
{"formula": "CsSb", "space_group": "P2_12_12_1", "property": "spin–orbit splittings at the band edges", "method": {"name": "r²SCAN with spin–orbit coupling", "program": "dft", "known_error": "In our tests on 11 semiconductors with no atom heavier than tellurium, r²SCAN's split-off energies were typically 5% under the measured ones (in Carrier and Wei, arXiv:cond-mat/0403409), while its gaps are usually too narrow, and its spin splittings have had only one test against measurement (Sakano et al., arXiv:1205.3005)."}, "notes": ["The bands, and so the gap, were made self-consistent with spin–orbit coupling, with no atom moved.", "Coordinates of k are in the reciprocal axes of the conventional cell.", "The remaining notes are on the crystal's structure and ground state.", "Without spin–orbit coupling, a narrow gap in r²SCAN+rVV10 of a compound of Sb, Te, Hg or Tl can be too wide as well as too narrow."], "values": {"r²SCAN_gap_without_the_coupling_eV": 0.83, "r²SCAN_gap_with_the_coupling_eV": 0.79, "valence_top_at": "near k = (0, 0, 0.17)", "conduction_bottom_at": "near k = (0, 0.04, 0)", "valence_spin_splitting_meV": 15, "valence_spin_splitting_coefficient_α_eV_Å": 0.19, "conduction_spin_splitting_meV": 13, "conduction_spin_splitting_coefficient_α_eV_Å": 0.19}, "measured": ["Measured: band gap 0.8 eV."], "structure": {"cell": {"a": 7.356, "b": 7.591, "c": 13.254}, "sites": [["Cs", "4a", 0.0921, 0.106, 0.4154], ["Cs", "4a", 0.1757, 0.3264, 0.7782], ["Sb", "4a", 0.091, 0.564, 0.528], ["Sb", "4a", 0.1783, 0.1744, 0.1159]], "relaxed_in": "r²SCAN+rVV10", "starting_structure": "a measured one from the Crystallography Open Database"}, "ground_state": {"method": "r²SCAN+rVV10", "program": "dft", "energy_above_hull_meV_per_atom": 0, "magnetic_order": "none"}, "notes_on_the_results": {"notes": ["Without the coupling, neither edge is a threefold level that lies clear of the other bands, so no split-off energy is given.", "Spins at the valence edge: the band's two branches lie 15 meV apart. The edge lies 0.079 Å⁻¹ from Γ, where time reversal makes them meet, and 3.8 meV higher than the band there. Near Γ they part by 2αk, with a linear coefficient α of 0.19 eV Å along [1 0 0] and 0.10 across it. The edge's offset is partly in a direction with less splitting, and parts the levels only as 0.042 Å⁻¹ would at the largest α. The spins point towards the point or away from it, in a radial pattern, one way where k lies along [0 0 1] and the other way where it lies across that. Their component along any one axis makes up at most 64% of their squared length, with each direction of k weighted by its splitting squared. Rashba's pattern makes up 0% of the spins' squared length, with the same weights.", "Spins at the conduction edge: the band's two branches lie 13 meV apart. The edge lies 0.035 Å⁻¹ from Γ, where time reversal makes them meet, and 2.3 meV lower than the band there. Near Γ they part by 2αk, with a linear coefficient α of 0.19 eV Å along [0 1 0], 0.15 along [1 0 0], and next to nothing at right angles to both. The spins point towards the point or away from it, in a radial pattern. Their component along any one axis makes up at most 62% of their squared length, with each direction of k weighted by its splitting squared. Rashba's pattern makes up 0% of the spins' squared length, with the same weights."]}, "run_times": {"this_property": ["r²SCAN single point, 2 runs (16 atoms): 28 s (18 k-points) and 33 s (75 k-points) on 4 vCPUs.", "r²SCAN single point with band energies (16 atoms, 36 k-points, bands at 66 k-points): 44 s on 16 vCPUs (Intel Xeon).", "r²SCAN single point with band energies (16 atoms, 36 k-points, bands at 4 k-points): 21 s on 4 vCPUs (AMD EPYC 9R45).", "r²SCAN+SOC single point with band energies (16 atoms, 24 k-points, with a search for the band edges over many further k-points): 2.8 min on 16 vCPUs (AMD EPYC).", "Together these used 61 vCPU-minutes."]}}